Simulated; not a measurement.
{"formula": "La2AgSi2", "space_group": "P4/mbm", "property": "optical response and colour of a metal", "method": {"name": "r²SCAN", "program": "dft", "known_error": "In our tests on 21 metals, its reflectance near 633 nm missed the measured one by 4 percentage points in the median, but by 19 to 28 in copper, TiN and AuAl₂, and in an earlier test by 38 in VN."}, "notes": ["The spectrum is that of independent particles, without local fields or spin–orbit coupling. The free electrons' damping isn't calculated, but taken as 0.1 eV. The transitions between bands are smeared by 0.1 eV, and their lifetimes, which would smooth peaks and dips, are left out.", "A reflectance is a flat surface's at normal incidence, and the colour is that of its mirror reflection in daylight. They and ε are means over polarisations. The film is free-standing and has that mean ε, and the sunlight is AM1.5G. The sphere is far smaller than the wavelength, and a value for a range is a mean over photon energy.", "r²SCAN puts the filled d bands of Ag too high, so any transitions from them begin too low, in a true metal by some tenths of an eV. r²SCAN misplaces the f levels of La, so the transitions from or to them are unreliable.", "The lowest plasmon is taken as the first energy at which ε₁ rises through zero with an ε₂ under 2, or under 5 if that zero is sharp. The strongest peak of energy loss can lie far higher. Over 8 eV ε₁ often grazes zero, so the plasmon can be many eV wide, and another zero could have counted. Its energy hasn't been tested against measurement."], "structure": {"cell": {"a": 7.38, "c": 4.512}, "sites": [["La", "4g", 0.1791, 0.6791, 0], ["Ag", "2b", 0, 0, 0.5], ["Si", "4h", 0.3853, 0.8853, 0.5]], "relaxed_in": "r²SCAN", "starting_structure": "a calculated one from the Alexandria database"}, "values": {"unscreened_plasma_energy_of_free_electrons_eV": 3.2, "least_unscreened_plasma_energy_over_polarisations_eV": 2.22, "polarisation_of_plasmon_and_onset": "across c", "lowest_plasmon_eV": 12.95, "interband_onset_eV": null, "reflectance_percent": {"450 nm": 50, "550 nm": 47, "633 nm": 47, "650 nm": 46}, "permittivity_at_633_nm": {"ε1": 7.6, "ε2": 17}, "interband_ε2": {"0.5 eV": 30, "0.75 eV": 24, "1 eV": 19, "1.25 eV": 14, "1.5 eV": 15, "2 eV": 18, "3 eV": 12, "5 eV": 8.2}, "colour_CIELAB": {"L*": 74, "a*": 0, "b*": -2, "C*": 2}, "sunlight_absorbed_by_an_opaque_piece_percent": 52, "daylight_through_a_10_nm_film_percent": 26, "width_of_hyperbolic_range_eV": 0.0, "absorption_of_a_small_sphere_in_water_um2_per_um3": {"400 to 700 nm": 14, "700 to 1350 nm": 6.3}, "mean_interband_ε2_from_800_to_2500_nm": 20}, "ground_state": {"method": "r²SCAN", "program": "dft", "energy_above_hull_meV_per_atom": 79, "magnetic_order": "none"}, "notes_on_the_results": {"notes": ["The free electrons' plasma energy is 3.20 eV (3.6 across c and 2.2 along c). The plasmon is given for light polarised across c, where the crystal conducts best. That polarisation's ε₁ first rises through zero at 1.03 eV, but with an ε₂ of 21 that is too damped to count as a plasmon. The lowest zero that is sharp, or has little loss, is the plasmon at 12.95 eV.", "Up to 8 eV, the mean ε₂ of the transitions between bands has a local peak of 17 at 2.1 eV. For light polarised across c, the ε₂ of the transitions between bands is already over 1 at 0.3 eV, the lowest energy that is looked at, so no onset is given. A clear window, in which it stays under 1 just above the plasmon, is looked for only where the plasmon lies under 5 eV.", "At 633 nm, depending on the polarisation, it reflects 48% across c and 44% along c, a contrast of 3 points by the unrounded values.", "The absorption of a small sphere of it in water has no strong, clear peak between 0.5 and 5 eV, but rises to 58 μm² per μm³ by 5 eV. The sphere's plasmon needs ε₁ near −3.5 and a small ε₂.", "From 2.63 eV to 4.81 eV, ε₁ is negative for one polarisation and positive for another, and that is the widest of several such stretches. But to count as hyperbolic it has to be larger in size than ε₂ in both, and no such range is 0.05 eV wide. Within that stretch it comes nearest at 3.72 eV, where ε is −3.2 + 9.5i across c and 4.5 + 11i along c.", "The remaining notes are on the crystal's structure and ground state.", "Another structure of this formula, one from Alexandria in space group C2/m, lies 52 meV per atom below the crystal."]}, "run_times": {"this_property": ["r²SCAN single point with independent-particle optics (10 atoms, 250 k-points, 167 bands, k·p interpolation between the k-points): 74 s on 4 vCPUs (AMD EPYC)."]}}